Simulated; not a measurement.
{"formula": "Ba2Ti3Nb4O18", "space_group": "P2_1/c", "property": "effective masses", "method": {"name": "r²SCAN without spin–orbit coupling or phonons, as the bare bands' conductivity masses, averaged over each edge's carriers at 300 K", "program": "The DFT code and BoltzTraP2 26.3.1", "known_error": "We have no test on bands as narrow as its holes', whose masses depend strongly on the functional, and whose real carriers often hop as small polarons, while in our tests the electrons' masses of 12 semiconductors were 8% off HSE06's."}, "notes": ["A carrier's mass is the harmonic mean over directions.", "The distance to the next band is the least at one k-point, among the states within 0.1 eV of the edge.", "Coordinates of k are in the reciprocal axes of the conventional cell.", "The remaining notes are on the crystal's structure and ground state.", "In a wide-gap oxide of Ti, V, Nb, Ta, Mo or W, the gap in r²SCAN is typically 0 to 15% below the measured edge of absorption, by our tests."], "values": {"electron_mass_mₑ": 1.6, "electron_masses_by_direction_mₑ": {"at 14° from the normal to the bc plane": 1.1, "along b": 2.0, "at 14° from c": 2.3}, "electron_density_of_states_mass_mₑ": 1.6, "effective_density_of_conduction_states_at_300_K_per_cm3": 4.9e+19, "conduction_bottom_at": "zone-boundary point k = (0.5, 0, 0)", "distance_to_the_next_conduction_band_eV": 0.16, "hole_mass_mₑ": 12, "hole_masses_by_direction_mₑ": {"at 10° from a": 6.8, "along b": 20, "at 10° from the normal to the ab plane": 23}, "hole_density_of_states_mass_mₑ": 13, "effective_density_of_valence_states_at_300_K_per_cm3": 1.2e+21, "valence_top_at": "Γ", "distance_to_the_next_valence_band_eV": 0.0}, "structure": {"cell": {"a": 10.033, "b": 9.963, "c": 7.403, "beta": 111.67}, "sites": [["Ba", "4e", 0.2025, 0.0862, 0.5633], ["Ti", "2a", 0, 0, 0], ["Ti", "4e", 0.3767, 0.0142, 0.0896], ["Nb", "4e", 0.1026, 0.7455, 0.3481], ["Nb", "4e", 0.486, 0.7262, 0.9899], ["O", "4e", 0.0174, 0.5894, 0.7447], ["O", "4e", 0.0695, 0.1615, 0.1459], ["O", "4e", 0.0972, 0.6658, 0.1215], ["O", "4e", 0.1921, 0.5687, 0.5212], ["O", "4e", 0.2981, 0.676, 0.9589], ["O", "4e", 0.3229, 0.171, 0.9575], ["O", "4e", 0.4062, 0.0909, 0.34], ["O", "4e", 0.4181, 0.585, 0.3861], ["O", "4e", 0.492, 0.6601, 0.7511]], "relaxed_in": "r²SCAN", "starting_structure": "a calculated one from the Materials Project"}, "ground_state": {"method": "r²SCAN", "program": "dft", "energy_above_hull_meV_per_atom": 0, "magnetic_order": "none"}, "run_times": {"this_property": ["r²SCAN single point with band energies, 6 runs (54 atoms, 20 k-points): from 15 s (bands at 1 k-point) to 6.2 min (bands at 320 k-points) on 16 vCPUs, summing to 12 min.", "BoltzTraP2, band interpolation and Boltzmann transport (54 atoms, 18 bands, 379 irreducible k-points): 8 s on 4 vCPUs (AMD EPYC).", "Together these used 3.1 vCPU-hours."]}}